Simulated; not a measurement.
{"formula": "C3H3N3S3", "space_group": "P-1", "property": "effective masses", "method": {"name": "r²SCAN+rVV10 without spin–orbit coupling or phonons, as the bare bands' conductivity masses, averaged over each edge's carriers at 300 K", "program": "The DFT code and BoltzTraP2 26.3.1", "known_error": "We have no test on crystals of molecules, whose masses depend strongly on the functional, and whose real carriers often hop as small polarons."}, "notes": ["A carrier's mass is the harmonic mean over directions.", "The distance to the next band is the least at one k-point, among the states within 0.1 eV of the edge.", "Coordinates of k are in the reciprocal axes of the conventional cell.", "The remaining notes are on the crystal's structure and ground state.", "In a crystal of molecules, the gap in r²SCAN+rVV10 was typically 35 to 45% narrower than by G₀W₀ in our tests."], "caution": "Some of these results are doubtful; see the notes after them.", "values": {"electron_mass_mₑ": 2.1, "electron_masses_by_direction_mₑ": {"at 18° from the normal to the ac plane": 1.8, "at 27° from [10−1]": 1.8, "at 10° from [1−11]": 3.6}, "electron_density_of_states_mass_mₑ": 2.3, "effective_density_of_conduction_states_at_300_K_per_cm3": 8.6e+19, "conduction_bottom_at": "zone-boundary point k = (0.5, −0.5, 0.5)", "distance_to_the_next_conduction_band_eV": 0.1, "hole_mass_mₑ": 2.6, "hole_masses_by_direction_mₑ": {"at 7° from c": 1.4, "at 6° from the normal to the bc plane": 3.0, "at 21° from the normal to the ac plane": 7.6}, "hole_density_of_states_mass_mₑ": 4.2, "effective_density_of_valence_states_at_300_K_per_cm3": 2.2e+20, "valence_top_at": "zone-boundary point k = (0.5, 0, 0)", "distance_to_the_next_valence_band_eV": 0.11}, "structure": {"cell": {"a": 5.62, "b": 7.059, "c": 8.828, "alpha": 106.13, "beta": 91.36, "gamma": 107.83}, "sites": [["C", "2i", 0.0734, 0.2877, 0.4559], ["C", "2i", 0.0691, 0.2866, 0.1811], ["C", "2i", 0.3086, 0.9025, 0.7269], ["H", "2i", 0.2689, 0.8827, 0.9535], ["H", "2i", 0.261, 0.8832, 0.4903], ["H", "2i", 0.3681, 0.4397, 0.3552], ["N", "2i", 0.1794, 0.8348, 0.8404], ["N", "2i", 0.1744, 0.8337, 0.5797], ["N", "2i", 0.1808, 0.3499, 0.3346], ["S", "2i", 0.2278, 0.3507, 0.6346], ["S", "2i", 0.2234, 0.3493, 0.0377], ["S", "2i", 0.3962, 0.9383, 0.2355]], "relaxed_in": "r²SCAN+rVV10", "starting_structure": "a measured one from the Crystallography Open Database"}, "ground_state": {"method": "r²SCAN+rVV10", "program": "dft", "energy_above_hull_meV_per_atom": 100, "magnetic_order": "none"}, "notes_on_the_results": {"notes": ["HSE06 puts the valence top at zone-boundary point k = (0.5, −0.5, 0), so the holes' masses may differ from these.", "The remaining notes are on the crystal's structure and ground state.", "Learned potentials relaxed some other structures of this formula and put them higher, and DFT didn't calculate them, so one may still be lower."]}, "run_times": {"this_property": ["r²SCAN+rVV10 single point with band energies, 5 runs (24 atoms, 36 k-points): from 10 s (bands at 100 k-points) to 17 s (bands at 320 k-points) on 16 vCPUs, summing to 69 s.", "BoltzTraP2, band interpolation and Boltzmann transport (24 atoms, 6 bands, 638 irreducible k-points): 8 s on 4 vCPUs (AMD EPYC).", "Together these used 19 vCPU-minutes."]}}